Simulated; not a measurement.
{"material": "amorphous Al₀.₅Si₀.₅O₀.₇N₀.₇ on GaN", "family": "amorphous insulators on GaN and silicon carbide", "design": {"channel": "GaN", "host": "Al", "guest": "Si", "share": 0.5, "nitrogen": 0.5}, "what": "one cell of amorphous Al₀.₅Si₀.₅O₀.₇N₀.₇", "formula": "Al26N36O37Si26", "method": "Quenched from the melt with the learned potential PET-MAD, which also gave the vibrations, and relaxed with its cell in r²SCAN (our DFT code). The gap with vibrations is from one snapshot, so its difference from the gap at rest is noisy. A gap is at Γ. It passes over one filled level for every 20 anions, and up to as many empty ones that are spread over fewer than ten atoms. The optical permittivity is from r²SCAN in VASP.", "check_against_measurements": {"summary": "Barriers for holes were compared with 18 photoemission values from three groups, mostly of simple oxides on GaN. A change of insulator within one group's values was 0.63 eV off, against 1.03 eV for predicting no change, but among the metal oxides alone it was hardly better than predicting no change. Barriers for electrons failed the same check (1.6 eV off, no better than no change), and oxynitrides, the interface's own dipole and the other properties are unchecked.", "properties": {"barrier for holes": {"bar": "missed, with an error in a change of 0.63 eV, where 0.5 was allowed and predicting no change gives 1.03", "least_change_taken_as_resolved": "0.65 eV"}}, "failed": {"barrier for electrons": "an error in a change of 1.63 eV, against a bar of 0.50 and 1.60 for predicting no change"}}, "known_limit": "Against 12 measured cases on GaN and SiC, ten of this method's conduction edges were within about 0.8 eV, as often high as low. MgO's was about 3 eV too low, and that of an oxide of Al and Ti 1.5 eV too high. So a change in the barrier for electrons between insulators was no better than predicting none.", "caveats": ["By our own rule, a cell is partly crystallised if its cations' strongest Bragg peak is over half a perfect crystal's. Glassy ones have 0.15 to 0.4 of it, and some lie between.", "The hybrid's gaps of these glasses can miss those of real films by about 2 eV either way. Silica's is 9.9 eV against a measured 8.9 (Afanas'ev and Stesmans, 2000), and MgO's barriers on GaN are 2.3 eV for holes and 0.1 for electrons, against a measured 1.2 and 2.8 (Supardan and colleagues, 2019)."], "quench_ps": 13.8, "partly_crystallised": false, "density_g_cm3": 2.764, "optical_permittivity_zz": 3.17, "gap_ev": {"r2scan": 3.643, "hse06": 4.539, "dielectric_dependent_pbe0": 5.853, "dielectric_dependent_pbe0_with_vibrations": 5.647}, "cations": {"Al": {"anions_around": 4.231, "median_bond_angstrom": 1.852}, "Si": {"anions_around": 4.077, "median_bond_angstrom": 1.693}}, "largest_force_left_ev_angstrom": 0.043, "structure_from_learned_potential": {"lattice_angstrom": [[11.551, 0.0, 0.0], [0.0, 11.551, 0.0], [0.0, 0.0, 11.551]], "sites_fractional": [["O", 0.9783, 0.3411, 0.9495], ["O", 0.8265, 0.7592, 0.6856], ["O", 0.3577, 0.2809, 0.2644], ["N", 0.5235, 0.3082, 0.6699], ["Al", 0.4302, 0.298, 0.1334], ["N", 0.3323, 0.5944, 0.9347], ["Al", 0.9149, 0.4548, 0.6327], ["O", 0.8304, 0.0001, 0.6821], ["Al", 0.5071, 0.1431, 0.708], ["O", 0.169, 0.0746, 0.2188], ["N", 0.4854, 0.5314, 0.5455], ["O", 0.804, 0.6734, 0.9019], ["Si", 0.7638, 0.6609, 0.5997], ["N", 0.0503, 0.7545, 0.591], ["Al", 0.8551, 0.2602, 0.0175], ["O", 0.1479, 0.2615, 0.0702], ["Al", 0.5443, 0.5597, 0.6845], ["Al", 0.3315, 0.5748, 0.5654], ["Al", 0.3417, 0.4333, 0.8706], ["Al", 0.3576, 0.2995, 0.6238], ["Si", 0.1573, 0.3984, 0.6661], ["Si", 0.1444, 0.5289, 0.2122], ["Si", 0.9683, 0.2624, 0.5704], ["Al", 0.0431, 0.3663, 0.3472], ["O", 0.2794, 0.6821, 0.458], ["Al", 0.5425, 0.3821, 0.5261], ["Si", 0.9809, 0.7344, 0.1862], ["N", 0.9661, 0.7834, 0.0423], ["Al", 0.9376, 0.7607, 0.4652], ["N", 0.6946, 0.1222, 0.2129], ["N", 0.704, 0.0809, 0.4849], ["Al", 0.5926, 0.8636, 0.955], ["N", 0.5957, 0.5573, 0.04], ["N", 0.1948, 0.834, 0.9276], ["Si", 0.3938, 0.2032, 0.3726], ["O", 0.089, 0.2258, 0.3614], ["Si", 0.3284, 0.0501, 0.5646], ["Al", 0.3096, 0.6737, 0.3101], ["N", 0.2926, 0.1106, 0.4273], ["N", 0.8017, 0.6812, 0.463], ["O", 0.7052, 0.7921, 0.0616], ["O", 0.8953, 0.0338, 0.2993], ["Si", 0.8289, 0.7214, 0.0287], ["Si", 0.8285, 0.0374, 0.5447], ["N", 0.5345, 0.9369, 0.1977], ["O", 0.1461, 0.476, 0.3433], ["O", 0.6398, 0.6783, 0.6729], ["N", 0.1508, 0.4946, 0.0629], ["O", 0.5666, 0.358, 0.1463], ["N", 0.9077, 0.3109, 0.6944], ["N", 0.0611, 0.5095, 0.6586], ["Al", 0.0799, 0.1365, 0.1189], ["Si", 0.5433, 0.3318, 0.8194], ["O", 0.9274, 0.1379, 0.5292], ["O", 0.2731, 0.4323, 0.5859], ["N", 0.4493, 0.2231, 0.8619], ["O", 0.6443, 0.3477, 0.9178], ["O", 0.8201, 0.2462, 0.3298], ["N", 0.0737, 0.6773, 0.8331], ["Si", 0.8002, 0.372, 0.3958], ["N", 0.3088, 0.1544, 0.6686], ["Si", 0.8577, 0.4774, 0.1754], ["Al", 0.2148, 0.786, 0.5686], ["Si", 0.4177, 0.8665, 0.1479], ["O", 0.6688, 0.3347, 0.4467], ["Si", 0.8368, 0.1374, 0.227], ["Si", 0.0687, 0.3742, 0.0605], ["N", 0.2333, 0.3504, 0.7872], ["Al", 0.6733, 0.1854, 0.3668], ["N", 0.8531, 0.6398, 0.1638], ["O", 0.5738, 0.8863, 0.4456], ["N", 0.4917, 0.4825, 0.8144], ["O", 0.0969, 0.6628, 0.2191], ["N", 0.786, 0.4825, 0.3054], ["N", 0.2533, 0.6702, 0.6837], ["O", 0.3621, 0.399, 0.028], ["Si", 0.9719, 0.9458, 0.3715], ["N", 0.2991, 0.5684, 0.2013], ["Al", 0.936, 0.873, 0.6722], ["Al", 0.4992, 0.6065, 0.9261], ["Al", 0.7147, 0.7515, 0.8035], ["Si", 0.555, 0.0823, 0.199], ["O", 0.3976, 0.791, 0.2744], ["N", 0.4767, 0.0461, 0.5825], ["O", 0.2672, 0.9237, 0.5766], ["Al", 0.7604, 0.6362, 0.3189], ["Si", 0.049, 0.8007, 0.9096], ["N", 0.9281, 0.1765, 0.1265], ["Al", 0.2372, 0.6976, 0.8539], ["O", 0.626, 0.7018, 0.2723], ["N", 0.4674, 0.1473, 0.0993], ["Al", 0.551, 0.8304, 0.3146], ["O", 0.6418, 0.1239, 0.7697], ["N", 0.9872, 0.9103, 0.8248], ["O", 0.3006, 0.9221, 0.1045], ["Al", 0.2462, 0.181, 0.8124], ["Si", 0.1638, 0.1068, 0.3537], ["O", 0.4227, 0.2974, 0.477], ["Al", 0.9658, 0.2507, 0.8213], ["O", 0.0865, 0.0221, 0.0063], ["N", 0.9674, 0.8106, 0.3118], ["Si", 0.0952, 0.6478, 0.6926], ["O", 0.7109, 0.8993, 0.8564], ["O", 0.481, 0.7689, 0.0642], ["Si", 0.2288, 0.9619, 0.9869], ["O", 0.1076, 0.2867, 0.5911], ["Si", 0.0015, 0.0436, 0.8853], ["O", 0.0836, 0.146, 0.8171], ["Si", 0.2948, 0.5255, 0.0621], ["O", 0.5671, 0.7335, 0.8674], ["Al", 0.7558, 0.0429, 0.8111], ["N", 0.7881, 0.3974, 0.0753], ["N", 0.521, 0.1238, 0.3518], ["Si", 0.4374, 0.1075, 0.9611], ["Al", 0.6049, 0.6868, 0.1196], ["N", 0.9051, 0.916, 0.504], ["N", 0.9957, 0.4199, 0.1908], ["O", 0.0968, 0.9948, 0.4088], ["Si", 0.6446, 0.4182, 0.0476], ["O", 0.7875, 0.5294, 0.6407], ["N", 0.2942, 0.0763, 0.9269], ["N", 0.9262, 0.378, 0.4754], ["N", 0.8749, 0.1301, 0.8925], ["O", 0.5089, 0.986, 0.9415], ["Si", 0.569, 0.0231, 0.4755]]}, "structure_after_r2scan": {"lattice_angstrom": [[11.412, 0.117, -0.202], [0.117, 11.474, 0.138], [-0.202, 0.138, 11.606]], "sites_fractional": [["O", 0.9653, 0.3481, 0.9416], ["O", 0.8243, 0.7598, 0.6866], ["O", 0.3537, 0.2847, 0.2671], ["N", 0.5269, 0.3013, 0.6708], ["Al", 0.4284, 0.2978, 0.1397], ["N", 0.3416, 0.5894, 0.9299], ["Al", 0.9087, 0.4565, 0.6285], ["O", 0.8218, 0.0013, 0.6803], ["Al", 0.501, 0.1379, 0.6993], ["O", 0.156, 0.0759, 0.2215], ["N", 0.4893, 0.5274, 0.5508], ["O", 0.8062, 0.6792, 0.9044], ["Si", 0.7569, 0.6658, 0.6008], ["N", 0.0488, 0.7563, 0.5938], ["Al", 0.8333, 0.2736, 0.0057], ["O", 0.1374, 0.2607, 0.0644], ["Al", 0.5611, 0.5455, 0.6879], ["Al", 0.3348, 0.576, 0.5639], ["Al", 0.3722, 0.3942, 0.8745], ["Al", 0.3578, 0.3033, 0.629], ["Si", 0.1596, 0.4017, 0.6659], ["Si", 0.1468, 0.5219, 0.2046], ["Si", 0.9692, 0.263, 0.5716], ["Al", 0.0488, 0.3709, 0.351], ["O", 0.2734, 0.6834, 0.4535], ["Al", 0.5427, 0.3775, 0.5271], ["Si", 0.988, 0.7396, 0.1905], ["N", 0.9724, 0.7862, 0.0438], ["Al", 0.9363, 0.7617, 0.4695], ["N", 0.6875, 0.1196, 0.2155], ["N", 0.7039, 0.0857, 0.4839], ["Al", 0.5866, 0.8652, 0.9512], ["N", 0.5972, 0.5587, 0.0451], ["N", 0.2017, 0.835, 0.9245], ["Si", 0.3902, 0.2041, 0.3764], ["O", 0.087, 0.2269, 0.3671], ["Si", 0.3337, 0.0439, 0.5656], ["Al", 0.2846, 0.6703, 0.3003], ["N", 0.2923, 0.1079, 0.4295], ["N", 0.7998, 0.6839, 0.4665], ["O", 0.7047, 0.7967, 0.0599], ["O", 0.8988, 0.039, 0.2957], ["Si", 0.8319, 0.7278, 0.0298], ["Si", 0.8302, 0.0404, 0.5446], ["N", 0.5254, 0.9334, 0.2085], ["O", 0.1543, 0.4774, 0.3425], ["O", 0.634, 0.6829, 0.6735], ["N", 0.1458, 0.4979, 0.0531], ["O", 0.57, 0.3519, 0.1477], ["N", 0.9006, 0.3106, 0.6882], ["N", 0.0564, 0.5099, 0.6609], ["Al", 0.0678, 0.137, 0.1136], ["Si", 0.5754, 0.3011, 0.8215], ["O", 0.9329, 0.1367, 0.5326], ["O", 0.2695, 0.4357, 0.581], ["N", 0.4536, 0.2396, 0.8792], ["O", 0.6768, 0.3235, 0.9324], ["O", 0.8161, 0.2497, 0.3236], ["N", 0.0796, 0.6768, 0.8338], ["Si", 0.799, 0.3727, 0.392], ["N", 0.3243, 0.1475, 0.672], ["Si", 0.8635, 0.4878, 0.1804], ["Al", 0.2134, 0.7843, 0.5664], ["Si", 0.4114, 0.865, 0.1506], ["O", 0.6672, 0.3369, 0.4417], ["Si", 0.8303, 0.1412, 0.2211], ["Si", 0.0616, 0.3788, 0.0526], ["N", 0.2471, 0.3445, 0.7787], ["Al", 0.6703, 0.1881, 0.3625], ["N", 0.86, 0.6476, 0.168], ["O", 0.5821, 0.8823, 0.4463], ["N", 0.5188, 0.4683, 0.8212], ["O", 0.1113, 0.6672, 0.2247], ["N", 0.7902, 0.4892, 0.306], ["N", 0.2551, 0.6672, 0.682], ["O", 0.3584, 0.3924, 0.0315], ["Si", 0.9711, 0.9468, 0.3737], ["N", 0.3007, 0.5606, 0.1939], ["Al", 0.9356, 0.8705, 0.672], ["Al", 0.5047, 0.5979, 0.9198], ["Al", 0.7101, 0.7554, 0.8019], ["Si", 0.5477, 0.0775, 0.205], ["O", 0.3886, 0.7808, 0.2706], ["N", 0.4849, 0.0348, 0.5828], ["O", 0.2701, 0.9203, 0.5817], ["Al", 0.7633, 0.6421, 0.3209], ["Si", 0.0547, 0.799, 0.9096], ["N", 0.9124, 0.1798, 0.1146], ["Al", 0.2459, 0.6968, 0.8505], ["O", 0.6255, 0.7022, 0.2704], ["N", 0.4565, 0.1457, 0.1064], ["Al", 0.5421, 0.8216, 0.3217], ["O", 0.6365, 0.1481, 0.7859], ["N", 0.9874, 0.9093, 0.8221], ["O", 0.2933, 0.9286, 0.1077], ["Al", 0.2395, 0.1764, 0.8024], ["Si", 0.1599, 0.1053, 0.3557], ["O", 0.4195, 0.2949, 0.4808], ["Al", 0.9578, 0.2523, 0.8195], ["O", 0.0852, 0.0233, 0.0017], ["N", 0.9687, 0.8107, 0.3165], ["Si", 0.0972, 0.647, 0.6947], ["O", 0.7016, 0.9049, 0.8494], ["O", 0.478, 0.7788, 0.0604], ["Si", 0.2285, 0.9646, 0.983], ["O", 0.1094, 0.2854, 0.5984], ["Si", 0.9989, 0.043, 0.8788], ["O", 0.0793, 0.1463, 0.8092], ["Si", 0.294, 0.5236, 0.0529], ["O", 0.5656, 0.7337, 0.8683], ["Al", 0.753, 0.0469, 0.8093], ["N", 0.7937, 0.4089, 0.0841], ["N", 0.5175, 0.1222, 0.3539], ["Si", 0.4345, 0.1148, 0.9659], ["Al", 0.6022, 0.6916, 0.1181], ["N", 0.9032, 0.918, 0.5035], ["N", 0.0042, 0.4276, 0.1909], ["O", 0.0983, 0.9918, 0.4138], ["Si", 0.6491, 0.421, 0.0587], ["O", 0.7751, 0.5284, 0.6403], ["N", 0.2932, 0.0795, 0.9228], ["N", 0.9275, 0.3792, 0.4736], ["N", 0.873, 0.1293, 0.8852], ["O", 0.513, 0.9971, 0.9432], ["Si", 0.5726, 0.0201, 0.473]]}, "run_times": ["r²SCAN and HSE06 on the channel's crystal in our DFT code (4 atoms): 11 s on 16 vCPUs (Intel Xeon).", "melt, quench and vibrations of the glass with PET-MAD, 6 runs (125 atoms): 3,149 to 3,242 s each on 4 vCPUs (AMD EPYC).", "r²SCAN relaxation of the glass in our DFT code, 6 runs (125 atoms): 119 to 479 s each on 16 vCPUs (AMD EPYC).", "levels of the glass in our DFT code, once with HSE06 and twice with dielectric-dependent PBE0, 6 runs (125 atoms): 176 to 347 s each on 16 vCPUs (AMD EPYC, Intel Xeon).", "melt and quench of the insulator on the channel with PET-MAD, 10 runs (314 atoms): 801 to 1,731 s each on 16 vCPUs (AMD EPYC, Intel Xeon).", "r²SCAN relaxation of the stack in our DFT code, 10 runs (404 atoms): 348 to 858 s each on 16 vCPUs (AMD EPYC)."]}